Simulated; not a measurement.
{"formula": "MnPtSbO6", "space_group": "C2/c", "property": "phonon spectrum", "method": {"name": "harmonic phonons by finite displacements in r²SCAN+U", "program": "The DFT code for the forces and phonopy 4.13 for the interpolation, with our own scripts for the force constants and sums", "known_error": "In our tests on crystals that r²SCAN makes magnetic metals, the highest optical frequency at Γ, without any longitudinal shift, was typically 4% from the measured one and at worst 19% (12 crystals), but it gave a stable ferromagnet (hcp Co) a large imaginary mode in two programs."}, "notes": ["The force constants are from frozen waves at 6 distinct wavevectors, on a superlattice that is at least 10 Å across.", "The electrons are smeared by 0.15 eV, which weakens any anomaly that comes from the Fermi surface.", "The sums over the modes are given whether or not the crystal survives to each temperature, and leave out anharmonicity, thermal expansion, the electrons' part and the spins' part.", "The k-points can move a metal's low modes far: in our tests a denser mesh raised one by half in one metal, and made a large imaginary one real in another.", "An instability that the Fermi surface causes between the calculated wavevectors could be missed, as could a weak one to a uniform strain.", "The Debye temperature is that of a Debye spectrum with the same mean frequency, and can lie far from the usual one, which rests on the sound waves.", "Wavevectors q are in the reciprocal axes of the conventional cell. After ≡ comes the shortest equivalent one.", "The values leave out spin–orbit coupling.", "The remaining notes are on the crystal's structure and ground state.", "In our tests on oxides, the gap in r²SCAN with a U missed measured ones by 0.5 eV on average, and was about as often too wide as too narrow.", "r²SCAN+U can choose the wrong magnetic order, or give one to a crystal that really has none.", "With a U, an order of the d orbitals can distort a crystal far more than it really does."], "caution": "Some of these results are doubtful; see the notes after them.", "values": {"has_imaginary_modes": false, "highest_frequency_cm-1": 665, "optical_frequencies_at_gamma_cm-1": [83, 86, 126, 152, 153, 175, 182, 205, 222, 235, 240, 247, 254, 264, 278, 284, 291, 305, 306, 311, 318, 329, 344, 364, 368, 392, 405, 508, 516, 536, 537, 539, 544, 545, 547, 561, 573, 576, 579, 587, 593, 604, 607, 609, 611, 620, 628, 641, 647, 653, 658], "frequencies_at_zone_boundary_cm-1": {"q = (0, 0, 1/2)": [48, 48, 60, 60, 87, 87, 156, 156, 186, 186, 233, 233, 247, 247, 250, 250, 263, 263, 277, 277, 291, 291, 315, 315, 350, 350, 374, 374, 391, 391, 511, 511, 533, 533, 546, 546, 553, 553, 567, 567, 587, 587, 595, 595, 600, 600, 618, 618, 631, 631, 642, 642, 653, 653], "q = (1/2, 1/2, 0)": [90, 97, 106, 111, 113, 137, 158, 165, 170, 172, 186, 201, 208, 224, 231, 248, 253, 260, 271, 283, 291, 306, 314, 315, 334, 348, 353, 382, 388, 418, 500, 524, 532, 534, 537, 538, 540, 558, 568, 576, 587, 594, 595, 606, 611, 611, 613, 617, 624, 634, 637, 641, 655, 661], "q = (1/2, 1/2, 1/2)": [92, 100, 107, 109, 120, 124, 164, 168, 168, 180, 183, 192, 197, 219, 236, 241, 264, 267, 274, 282, 291, 295, 312, 324, 337, 344, 366, 369, 400, 409, 502, 516, 520, 535, 542, 543, 553, 561, 566, 572, 584, 586, 599, 602, 612, 614, 616, 617, 625, 629, 639, 644, 656, 657], "q = (1, 0, 0) ≡ (0, 1, 0)": [97, 103, 106, 112, 117, 141, 154, 162, 166, 168, 192, 208, 219, 230, 240, 248, 250, 252, 265, 279, 281, 284, 304, 318, 347, 358, 365, 379, 399, 409, 500, 517, 533, 535, 537, 546, 549, 563, 570, 577, 584, 588, 595, 604, 604, 607, 607, 611, 636, 636, 642, 647, 649, 665], "q = (1, 0, 1/2) ≡ (0, 1, 1/2)": [105, 105, 113, 113, 127, 127, 161, 161, 167, 167, 190, 190, 232, 232, 235, 235, 246, 246, 281, 281, 284, 284, 318, 318, 344, 344, 371, 371, 406, 406, 508, 508, 533, 533, 546, 546, 554, 554, 567, 567, 588, 588, 601, 601, 609, 609, 615, 615, 626, 626, 648, 648, 657, 657]}, "dispersion_cm-1": {"(ζ, 0, 0)": {"ζ = 0": [0, 0, 0, 83, 86, 126, 152, 153, 175, 182, 205, 222, 235, 240, 247, 254, 264, 278, 284, 291, 305, 306, 311, 318, 329, 344, 364, 368, 392, 405, 508, 516, 536, 537, 539, 544, 545, 547, 561, 573, 576, 579, 587, 593, 604, 607, 609, 611, 620, 628, 641, 647, 653, 658], "ζ = 1/2*": [97, 101, 101, 111, 125, 139, 154, 156, 170, 171, 176, 206, 218, 218, 239, 241, 263, 266, 270, 286, 287, 296, 300, 325, 336, 353, 356, 375, 390, 417, 511, 512, 531, 537, 541, 546, 552, 554, 560, 572, 579, 581, 591, 596, 609, 617, 620, 624, 626, 630, 642, 647, 657, 658], "ζ = 1": [97, 103, 106, 112, 117, 141, 154, 162, 166, 168, 192, 208, 219, 230, 240, 248, 250, 252, 265, 279, 281, 284, 304, 318, 347, 358, 365, 379, 399, 409, 500, 517, 533, 535, 537, 546, 549, 563, 570, 577, 584, 588, 595, 604, 604, 607, 607, 611, 636, 636, 642, 647, 649, 665]}, "(0, ζ, 0)": {"ζ = 0": [0, 0, 0, 83, 86, 126, 152, 153, 175, 182, 205, 222, 235, 240, 247, 254, 264, 278, 284, 291, 305, 306, 311, 318, 329, 344, 364, 368, 392, 405, 508, 516, 536, 537, 539, 544, 545, 547, 561, 573, 576, 579, 587, 593, 604, 607, 609, 611, 620, 628, 641, 647, 653, 658], "ζ = 1/2*": [40, 72, 95, 117, 119, 128, 132, 149, 176, 180, 211, 214, 223, 226, 237, 242, 256, 274, 276, 277, 296, 298, 319, 326, 335, 346, 356, 381, 397, 405, 506, 517, 529, 541, 543, 550, 550, 554, 564, 567, 575, 580, 591, 594, 604, 605, 611, 617, 620, 631, 648, 648, 654, 658], "ζ = 1": [97, 103, 106, 112, 117, 141, 154, 162, 166, 168, 192, 208, 219, 230, 240, 248, 250, 252, 265, 279, 281, 284, 304, 318, 347, 358, 365, 379, 399, 409, 500, 517, 533, 535, 537, 546, 549, 563, 570, 577, 584, 588, 595, 604, 604, 607, 607, 611, 636, 636, 642, 647, 649, 665]}, "(0, 0, ζ)": {"ζ = 0": [0, 0, 0, 83, 86, 126, 152, 153, 175, 182, 205, 222, 235, 240, 247, 254, 264, 278, 284, 291, 305, 306, 311, 318, 329, 344, 364, 368, 392, 405, 508, 516, 536, 537, 539, 544, 545, 547, 561, 573, 576, 579, 587, 593, 604, 607, 609, 611, 620, 628, 641, 647, 653, 658], "ζ = 1/4*": [26, 28, 47, 76, 77, 115, 152, 157, 180, 185, 214, 230, 242, 245, 246, 255, 263, 269, 283, 290, 292, 297, 312, 318, 338, 354, 363, 374, 389, 401, 509, 514, 535, 536, 541, 544, 549, 554, 568, 568, 584, 585, 588, 594, 599, 602, 605, 620, 628, 629, 638, 649, 651, 658], "ζ = 1/2": [48, 48, 60, 60, 87, 87, 156, 156, 186, 186, 233, 233, 247, 247, 250, 250, 263, 263, 277, 277, 291, 291, 315, 315, 350, 350, 374, 374, 391, 391, 511, 511, 533, 533, 546, 546, 553, 553, 567, 567, 587, 587, 595, 595, 600, 600, 618, 618, 631, 631, 642, 642, 653, 653]}}, "density_of_states": {"bin_width_cm-1": 40, "percent_of_modes": [0, 2, 6, 6, 6, 7, 9, 7, 6, 5, 2, 0, 3, 11, 11, 12, 7]}, "mean_frequency_cm-1": 393, "mean_frequency_by_element_cm-1": {"Mn": 237, "Pt": 203, "Sb": 230, "O": 478}, "debye_temperature_of_the_mean_frequency_K": 753, "widest_gap_cm-1": 79, "branch_groups": [{"branches": 30, "range_cm-1": [0, 421], "kinetic_energy_percent": {"O": 45, "Mn": 19, "Sb": 18, "Pt": 18}}, {"branches": 24, "range_cm-1": [500, 665], "kinetic_energy_percent": {"O": 94}}], "zero_point_energy_meV_per_atom": 73.0, "vibrational_free_energy_meV_per_atom": {"50 K": 73, "100 K": 72, "200 K": 64, "298 K": 50, "600 K": -27, "1000 K": -185}, "vibrational_entropy_J_per_K_mol_atoms": {"50 K": 0.9, "100 K": 3.7, "200 K": 10.5, "298 K": 16.9, "600 K": 31.5, "1000 K": 43.6}, "isochoric_heat_capacity_J_per_K_mol_atoms": {"50 K": 2.1, "100 K": 6.4, "200 K": 13.8, "298 K": 18.2, "600 K": 22.9, "1000 K": 24.1}, "isochoric_specific_heat_at_298_K_J_per_g_K": 0.35, "mean_on_site_force_constant_N_per_m": {"Mn": 206, "Pt": 725, "Sb": 525, "O": 238}, "rms_displacement_along_one_axis_at_298_K_Å": null, "rms_displacement_along_one_axis_at_0_K_Å": null, "rms_displacement_by_axis_at_298_K_Å": null}, "structure": {"cell": {"a": 5.242, "b": 8.72, "c": 8.745, "beta": 93.46}, "sites": [["Mn", "4a", 0, 0, 0], ["Pt", "4e", 0, 0.3287, 0.25], ["Sb", "4e", 0, 0.6634, 0.25], ["O", "8f", 0.1462, 0.4972, 0.1301], ["O", "8f", 0.1621, 0.1733, 0.6288], ["O", "8f", 0.1649, 0.1652, 0.1247]], "relaxed_in": "r²SCAN+U (U = 1.7 eV on Mn)", "starting_structure": "a calculated one from the Alexandria database"}, "ground_state": {"method": "r²SCAN+U", "program": "dft", "energy_above_hull_meV_per_atom": 86, "magnetic_order": "ferromagnetic"}, "notes_on_the_results": {"notes": ["No mode is imaginary at the wavevectors that were calculated. Between them the interpolation dips to 13i cm⁻¹ in a few modes, which is probably its own error.", "The zone's boundary is listed only where a wave doubles the cell. The softest mode there has 44% of its kinetic energy on Pt, 28% on Sb and 20% on O.", "The displacements are unsettled and may be far off, and the sums at 50 to 200 K are less sure than the rest, since they rest on the longest waves, which the interpolation makes too soft.", "It's calculated as a metal, without LO–TO splitting, so if the real crystal has a gap, the top of each band of modes may be too low.", "The forces are those of its calculated ferromagnetic order at 0 K.", "Its d or f orbitals are ordered, and how its modes split depends on which of their states the search found.", "The dispersion's lines are in the reciprocal axes of the conventional cell, and run from Γ up to the wave that doubles the primitive cell. A point with * is interpolated, which is least sure for the lowest branches, and can make a real mode imaginary. Here the interpolation may well make the lowest modes too soft.", "The remaining notes are on the crystal's structure and ground state.", "The crystal's relaxation began in space group P-31c with 18 atoms in the primitive cell, and didn't keep that symmetry.", "Another structure of this formula, one built by analogy with a form of PtCrSbO₆, in space group Pc, lies 69 meV per atom below the crystal."]}, "run_times": {"this_property": ["r²SCAN+U single point, 134 runs (spin-polarised): from 62 s (36 atoms, 120 k-points) to 9.7 min (72 atoms, 60 k-points) on 16 vCPUs, summing to 7.4 h.", "phonopy, phonon spectrum and thermal properties from given force constants (18 atoms): 3 s on 4 vCPUs (AMD EPYC).", "phonopy, phonon density of states from given force constants (18 atoms): 3 s on 4 vCPUs (AMD EPYC).", "phonopy, phonon dispersion from given force constants (18 atoms): 2 s on 4 vCPUs (AMD EPYC).", "Together these used 119 vCPU-hours."]}}